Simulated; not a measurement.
{"formula": "CeTh2O6", "space_group": "P-3m1", "property": "Bader charges", "method": {"name": "r²SCAN, with Bader's analysis of the density", "program": "our DFT code", "known_error": "In our tests on over 100 crystals, our DFT code's and VASP's mean charges of an element differed by 0.01 e in the median, and by about 0.3 e at most, in perchlorates, where our DFT code's match a calculation with all the electrons."}, "notes": ["Sites are numbered by element in the order of the structure's list, and are given only where an element's atoms differ by 0.05 e or more.", "A Bader charge is not an oxidation state: in a salt it's usually smaller, and in an alloy it also counts how the atoms share the space.", "Our own script averages the atoms' charges, and gives any maximum of the density on a bond between two like atoms of a non-metal or metalloid to those atoms.", "The values leave out spin–orbit coupling.", "The remaining notes are on the crystal's structure and ground state.", "The gap in r²SCAN is typically 20 to 30% too narrow, by our tests.", "With spin–orbit coupling a gap in r²SCAN is usually too narrow, so it needn't be nearer the real one than the gap without."], "structure": {"cell": {"a": 3.928, "c": 9.596}, "sites": [["Ce", "1a", 0, 0, 0], ["Th", "2d", "1/3", "2/3", 0.3297], ["O", "2c", 0, 0, 0.2446], ["O", "2d", "1/3", "2/3", 0.0793], ["O", "2d", "1/3", "2/3", 0.585]], "relaxed_in": "r²SCAN", "starting_structure": "a calculated one from the Alexandria database"}, "values": {"mean_charges_e": {"Ce": 2.4, "Th": 2.77, "O": -1.32}, "charges_of_unlike_sites_e": {"O1": -1.34, "O2": -1.25, "O3": -1.38}, "mean_basin_volumes_Å3": {"Ce": 15.3, "Th": 17.0, "O": 13.2}}, "ground_state": {"method": "r²SCAN", "program": "our DFT code", "energy_above_hull_meV_per_atom": 7, "magnetic_order": "none"}, "run_times": {"this_property": ["Our DFT code, r²SCAN single point with Bader charges (9 atoms, 400 k-points): 14 s on 4 vCPUs (AMD EPYC)."]}}